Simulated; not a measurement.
{"formula": "CaOsF6", "space_group": "R-3", "property": "refractive index and optical absorption", "method": {"name": "r²SCAN by independent particles, moved to HSE06's gap, without excitons, local fields, phonons or spin–orbit coupling", "program": "dft", "known_error": "We have no test on magnets, and in our tests on 54 other crystals with direct gaps over 1.2 eV, it missed the refractive index measured below the gap by 3% on average."}, "notes": ["Spin–orbit coupling, which is left out, may change the gap and this spectrum.", "The onsets share the error of HSE06's gap. In our one test on a magnet of a 4d or 5d metal HSE06's gap was about 2 eV wider than the measured one, and in 44 magnetic insulators of 3d metals it missed by 0.7 eV on average.", "The remaining notes are on the crystal's structure and ground state.", "The magnetic orders were compared without spin–orbit coupling, which is strong on Os, and can change which is lowest.", "r²SCAN can choose the wrong magnetic order, or give one to a crystal that really has none."], "caution": "Some of these results are doubtful; see the notes after them.", "structure": {"cell": {"a": 5.311, "c": 15.004}, "sites": [["Ca", "3a", 0, 0, 0], ["Os", "3b", 0, 0, 0.5], ["F", "18f", 0.0305, 0.3817, 0.2441]], "relaxed_in": "r²SCAN", "starting_structure": "a calculated one, made by putting other elements into a structure from the Materials Project or the Crystallography Open Database and relaxing it with the learned potential PET-OMat"}, "values": {"refractive_index_at_long_wavelengths": 1.54, "electronic_permittivity": 2.36, "refractive_index_at_589_nm": 1.56, "refractive_index_at_589_nm_by_polarisation": {"across c": 1.55, "along c": 1.59}, "birefringence_at_long_wavelengths": 0.023, "birefringence_at_589_nm": 0.048, "abbe_number": null, "onset_of_direct_absorption_at_1_per_μm_eV": 2.36, "onset_above_band_gap_eV": 0.05, "onset_of_direct_absorption_at_10_per_μm_eV": 6.99, "direct_absorption_at_589_nm_per_μm": 0, "efficiency_of_an_ideal_solar_cell_0.5_μm_thick_by_direct_absorption_percent": 3.0}, "ground_state": {"method": "r²SCAN", "program": "dft", "energy_above_hull_meV_per_atom": 0, "magnetic_order": "antiferromagnetic", "kind_of_order_is_decided_in_this_method": false}, "notes_on_the_results": {"notes": ["Every transition is moved up by 1.58 eV, which makes the least direct gap 2.36 eV, as in HSE06. The band gap in HSE06 is 2.31 eV, and without phonons nothing is absorbed between the two.", "The transition across r²SCAN's least direct gap is forbidden or nearly so: its Kane energy 2|p|²/m is under 0.01 eV. No transition at that point up to 3.0 eV higher has a mean Kane energy of 1 eV.", "Some polarisation reaches 1 per μm at 2.36 eV, and each has done so by 3.02 eV. But they don't all reach it at once until 3.88 eV.", "Up to 9 eV, the mean ε₂, smoothed by 0.1 eV, has peaks of 0.10 at 3.9 eV, 2.4 at 7.3 eV and 0.34 at 8.5 eV.", "The mean index doesn't rise from 656 nm to 486, where it is 1.55 and 1.52, so it has no Abbe number.", "Sunlight (AM1.5G) offers 8.8 mA/cm² above the band gap of 2.31 eV, of which a film 500 nm thick on a mirror, with no reflection at its front, absorbs 1.7 by direct transitions. With only the radiative loss of a perfect absorber with that gap, a film's efficiency would be 3.0%. That is as uncertain as the absorption near the edge.", "The shift exceeds the gap that it corrects, so the strength of the absorption near the edge is uncertain. Where that absorption is strong, the index is uncertain too, even at long wavelengths. In a magnet one shift for all transitions is crude, and those within an ion's own shell, which colour many such crystals, are missing. Its magnetic order, with its orbitals, has less symmetry than the given structure, and so adds to any difference between polarisations. Domains, or warmth, would average that part out. If p, d or f levels of Os form a band edge, spin–orbit coupling mixes them, which can brighten a weak or forbidden transition, though not one that parity forbids, and can shrink the spread between polarisations.", "The order of its spins splits polarisations that the given structure makes alike, so the spread of the onsets is unsure, and the birefringence may owe something to that order.", "The remaining notes are on the crystal's structure and ground state.", "The magnetic order is undecided, since the lowest states are too close to rank with confidence.", "In its magnetic order, a distortion strains the crystal by up to 1.8% and shifts atoms by up to 0.04 Å, which is averaged out in the structure that is given.", "Without a U, the gap in r²SCAN of a compound with moments on an open d shell can be several times too narrow.", "By the formula's charges, its Os has four 5d electrons, and in an octahedron spin–orbit coupling usually leaves such an ion with no moment (J = 0). So the real crystal may well have no moments on Os, and no order of them. In our tests K₂OsBr₆ and Ba₂YIrO₆ kept their moments even with the coupling, though both are really non-magnetic (Warzanowski et al., doi:10.1103/PhysRevB.108.125120, 2023; and Hammerath et al., arXiv:1707.06027, 2017)."]}, "run_times": {"this_property": ["HSE06 single point with band energies (16 atoms, 32 k-points, bands at 1 k-point, spin-polarised): 87 s on 16 vCPUs (Intel Xeon).", "r²SCAN single point with independent-particle optics (16 atoms, 168 k-points, 140 bands, k·p interpolation between the k-points, spin-polarised): 68 s on 16 vCPUs (AMD EPYC).", "r²SCAN single point with independent-particle optics (16 atoms, 168 k-points, 1 k-point for the optics, 42 empty bands, spin-polarised): 39 s on 16 vCPUs (AMD EPYC).", "Together these used 52 vCPU-minutes."]}}